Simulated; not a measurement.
{"formula": "ThC", "space_group": "Fm-3m", "property": "relaxed structure and ground state", "method": {"name": "PBE", "program": "VASP 6.6.1", "in_general": "The crystal is relaxed with density functional theory in VASP, a plane-wave PAW code, using PBE, a GGA functional, with spin. DFT starts from a learned potential's guess (PET-MAD or PET-OMat) where that lies near the starting structure, and from the starting structure too where the guess goes far. A few collinear magnetic orders are tried wherever a moment survives, and the relaxation keeps the starting symmetry unless such an order lowers it. All this is at 0 K, for perfectly ordered crystals, without zero-point energy, spin–orbit coupling, a Hubbard U or long-range dispersion forces. VASP gives the energies, forces and stresses, and our own optimiser moves the atoms and the cell, with the stress corrected for the finite cutoff."}, "notes": ["Thorium has no stable isotope, so this crystal is radioactive."], "values": {"volume_Å3_per_atom": 19.15, "density_g_per_cm3": 10.58, "formation_energy_eV_per_atom": -0.281, "band_gap_eV": 0.0, "magnetic_order": "none"}, "structure": {"cell": {"a": 5.351}, "sites": [["Th", "4a", 0, 0, 0], ["C", "4b", 0.5, 0.5, 0.5]], "relaxed_in": "PBE", "starting_structure": "a calculated one from the Materials Project", "before_relaxation": {"space_group": "Fm-3m", "cell": {"a": 5.363}, "sites": [["Th", "4a", 0, 0, 0], ["C", "4b", 0.5, 0.5, 0.5]]}}, "notes_on_the_results": {"notes": ["Relaxed ThC: space group Fm-3m, 2 atoms in the primitive cell, 19.15 Å³ per atom, 10.58 g/cm³", "Neighbours: Th has 6 C at 2.68 Å and 12 Th at 3.78 Å [ThC₆ octahedron]. C has 6 Th at 2.68 Å.", "Formation energy: −0.281 eV per atom, from fcc Th (space group Fm-3m) and graphite (space group P6_3/mmc).", "Magnetism: no moments. No lower state came from starting with parallel spins.", "Band gap (PBE): none, so it is a metal. The density of states at the Fermi level, averaged over about 0.1 eV, is 0.50 per eV per atom."]}, "run_times": {"this_calculation": ["VASP, PBE single point, 3 runs (2 atoms, light settings): from 6 s (1,024 k-points) to 10 s (1,024 k-points, spin-polarised) on 16 vCPUs (Intel Xeon), summing to 24 s.", "The learned potential PET-OMat, finite-difference Hessian to precondition DFT's relaxation, 2 runs (2 atoms): 10 to 11 s each on 4 vCPUs (AMD EPYC).", "VASP, PBE relaxation, 2 runs (2 atoms, 2 steps): 12 s (11×11×11 k-mesh) and 14 s (14×14×14 k-mesh) on 16 vCPUs.", "VASP, PBE single point with band energies (2 atoms, 11×11×11 k-mesh, bands at 108 k-points): 13 s on 16 vCPUs (Intel Xeon).", "Together these used 18 vCPU-minutes."]}}